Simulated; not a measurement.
{"formula": "Ba2AgZn6Ga", "space_group": "C2/m", "property": "relaxed structure and formation energy", "method": {"name": "r²SCAN", "program": "dft", "known_error": "On alloys and other crystals with few anions or none in our tests, it missed measured formation enthalpies by 0.05 eV per atom and volumes by 1.5% on average. Its competing phases and elements may have used any of our builds. Put on one zero, their energies agreed within 0.13 meV per atom in nine of ten, but about one magnetic run in fifty ended in another state."}, "notes": ["A learned potential took the relaxation's first steps, and DFT finished it. No distortion of lower symmetry was looked for, except any that an order of spins or orbitals brings, so the crystal may be unstable against one.", "The hull is built from a list of measured and predicted phases of these elements, in the same method. Most of those were relaxed by a learned potential and then loosely by DFT, which in a few left the potential's cell as it was.", "In our tests the cohesive energies of 22 transition metals missed by 0.4 eV per atom on average, and a compound carries its elements' errors in proportion.", "The states at the Fermi level are averaged over about 0.1 eV.", "A label such as Zn1 counts that element's sites, in the structure's order.", "The formation energy is relative to bcc Ba, fcc Ag, hcp Zn and α-Ga.", "Our list of phases has no other structure of this formula, so none was compared."], "caution": "Some of these results are doubtful; see the notes after them.", "values": {"formation_energy_eV_per_atom": -0.217, "energy_above_hull_meV_per_atom": 88, "cohesive_energy_eV_per_atom": 2.08, "band_gap_eV": 0.0, "states_at_fermi_level_per_eV_per_atom": 0.45, "unenhanced_sommerfeld_coefficient_mJ_per_K2_per_mol_of_atoms": 1.07, "density_g_per_cm3": 6.09, "volume_Å3_per_atom": 23.02, "magnetic_order": "none", "dimensions_of_bonding": 3, "is_polar": false, "nearest_neighbours_Å": {"Zn–Zn": 2.57, "Zn–Ga": 2.58, "Ag–Zn": 2.66, "Ba–Zn": 3.39}, "neighbours": {"Ba": "11 Zn at 3.39 to 3.79 Å, 2 Ag at 3.61 Å, 2 Ga at 3.62 Å and 2 Ba at 4.27 Å", "Ag": "6 Zn (4 at 2.66 and 2 at 2.97 Å) and 4 Ba at 3.61 Å", "Zn1": "6 Zn (4 at 2.58 and 2 at 2.86 Å), 1 Ga at 2.95 Å, 1 Ag at 2.97 Å and 3 Ba (2 at 3.39 and 1 at 3.45 Å)", "Zn2": "4 Zn (1 at 2.57, 2 at 2.58 and 1 at 2.59 Å), 1 Ga at 2.58 Å, 1 Ag at 2.66 Å and 4 Ba at 3.48 to 3.79 Å", "Ga": "6 Zn (4 at 2.58 and 2 at 2.95 Å) and 4 Ba at 3.62 Å"}, "lowest_mixture_of_other_formulas": [{"formula": "BaZn5", "space_group": "Cmcm", "share_of_atoms": 0.525, "formation_energy_eV_per_atom": -0.26, "structure_is_from": "the Materials Project"}, {"formula": "BaZn13", "space_group": "Fm-3c", "share_of_atoms": 0.175, "formation_energy_eV_per_atom": -0.216, "structure_is_from": "the Materials Project"}, {"formula": "BaAg2", "space_group": "P6/mmm", "share_of_atoms": 0.15, "formation_energy_eV_per_atom": -0.291, "structure_is_from": "the Materials Project"}, {"formula": "BaGa2", "space_group": "P6/mmm", "share_of_atoms": 0.15, "formation_energy_eV_per_atom": -0.577, "structure_is_from": "the Materials Project"}], "energy_above_that_mixture_meV_per_atom": 88}, "structure": {"cell": {"a": 13.337, "b": 5.155, "c": 9.043, "beta": 132.2}, "sites": [["Ba", "4i", 0.25, 0, 0.812], ["Ag", "2a", 0, 0, 0], ["Zn", "4i", 0.2497, 0, 0.4305], ["Zn", "8j", 0.033, 0.2491, 0.288], ["Ga", "2d", 0, 0.5, 0.5]], "relaxed_in": "r²SCAN", "before_relaxation": {"source": "a calculated one from the Alexandria database", "space_group": "C2/m", "cell": {"a": 12.752, "b": 5.912, "c": 8.321, "beta": 130.14}, "sites": [["Ba", "4i", 0.2413, 0, 0.8196], ["Ag", "2a", 0, 0, 0], ["Zn", "4i", 0.2478, 0, 0.3777], ["Zn", "8j", 0.0542, 0.2619, 0.2986], ["Ga", "2d", 0, 0.5, 0.5]]}}, "notes_on_the_results": {"notes": ["The crystal's relaxation moved far from the starting structure.", "The BaAg₂ in the mixture lies 7 meV per atom below a measured form, which is in space group Imma (COD 2009180).", "No lower state came from starting with parallel spins."]}, "run_times": {"relaxation_and_ground_state": ["The learned potential PET-MAD, first guess at the structure, which DFT may not use (10 atoms): 11 s on 4 vCPUs (AMD EPYC).", "r²SCAN single point, 2 runs (10 atoms): 19 s (144 k-points, light settings) and 23 s (45 k-points, spin-polarised) on 4 vCPUs (Intel Xeon).", "r²SCAN single point, 3 runs (10 atoms): from 7 s (144 k-points, spin-polarised, light settings) to 9 s (400 k-points) on 16 vCPUs (AMD EPYC), summing to 24 s.", "r²SCAN relaxation, 3 runs (10 atoms): from 21 s (160 k-points, 4 steps) to 29 s (180 k-points, 11 steps) on 16 vCPUs, summing to 71 s.", "r²SCAN single point with band energies (10 atoms, 240 k-points, bands at 315 k-points): 18 s on 16 vCPUs (AMD EPYC).", "Together these used 34 vCPU-minutes."]}}